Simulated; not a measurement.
{"step": "C2H5* → CH3* + CH2*", "face": "IrAl(110)", "about": "Part of a network of reactions for the thermal atomic layer deposition of IrAl on itself. The slab was cut from the crystal at rev-vdW-DF2's lattice (a = 3.006 Å), and is 6.5 Å thick, with its lowest 50% of atoms held and Al and Ir outermost. In rev-vdW-DF2 it had the lowest surface energy, by only 1 to 3%, of 8 endings of 5 low-index faces that aren't polar, each in its smallest cell, at chemical potentials midway between those of the film's equilibria with its two neighbouring solids. In rev-vdW-DF2's tests of this slab with Cl, CO and an adatom, a finer k-mesh than the energies' moved an energy of adsorption by up to 0.04 eV (2.2%), a wider cell (where the site was the same) by 0.02 eV (1.0%), and more held layers by 0.08 eV (4.1%), where the percentages are of those energies' mean size.", "method": "Plane-wave PAW DFT in our DFT code. rev-vdW-DF2 made the structures and vibrations, from starts that learned potentials proposed, and r²SCAN+rVV10, optB88-vdW and RPBE are single points on those structures. optB88-vdW is close kin to rev-vdW-DF2, so their agreement shows little, and RPBE has no dispersion, so it binds large fragments too weakly. A star marks what is adsorbed. Each fragment is alone in its cell on a clean face, where a film that grows is crowded and rough. Energies are electronic, with no zero-point energy unless they say so. The slab is Al32Ir32, with its lowest 32 atoms held, in a cell of 1.02 nm² by 22.5 Å, with a dipole correction. Its k-mesh is 2×2 shifted for structures and 3×3 for energies, which are extrapolated from a Gaussian smearing of 0.2 eV. Each energy had a search for lower electronic states. rev-vdW-DF2's also tested for a magnet, and the other methods have spin only where it found one. Wavenumbers are with the slab held still, so by the reduced mass the stretch of a bond to one of its atoms is too low, by up to about half where that atom is much the lighter. Reactants and products are each at their lowest found, and apart, from runs that aren't among those timed here. Atoms count as bonded within 1.22 times the sum of their covalent radii plus 0.1 Å, and hollows of different stacking aren't told apart.", "search": "The learned potential PET-MAD began 18 scans and 40 guesses with the bonds half made, and refined the lowest, which it also tried at 24 other places. Another learned potential climbed from 32 copies of the lowest tops. DFT tried 2 of the lowest paths, and a lower one may exist. Moves between sites and conformers are taken to be faster than the step. One calculator jumped between all these structures, which is the likely cause of any warning on its trajectory's energy.", "known_errors": ["Against 15 barriers of small molecules on Ru, Rh, Ir and NiAl, derived from measurements (three are those of functionals that match molecular beams, one of them RPBE), the mean absolute error was 0.41 eV (46% of the mean size) in rev-vdW-DF2, 0.50 (55%) in r²SCAN+rVV10, 0.35 (39%) in optB88-vdW and 0.16 (18%) in RPBE. On average rev-vdW-DF2 put the 7 from the gas 0.56 eV (77%) too low, the 5 splittings on the surface 0.29 eV (31%) too low and the 3 recombinations 0.28 eV (22%) too high. In rev-vdW-DF2, 29 differences between them of over 0.2 eV (0.87 on average) were 58% off, and 86% had the right sign. So rev-vdW-DF2 missed our pass mark (0.2 eV and 25%, with differences under 50% off and 85% right in sign). RPBE met it. Trends between faces are barely tested. No measured case had a halogen, a precursor or a large ligand, or was on Mo or a silicide.", "A random 162 steps were searched again on PET-MAD alone, about three times as hard and from another seed. In rev-vdW-DF2 its top was over 0.1 eV lower (about 14% of a typical barrier) in 24, and that much higher in 11. Only 10 of the lower ones were converged saddles that lead to the products, and those were at most 0.5 eV lower.", "As a test of the program alone, VASP made r²SCAN+rVV10 single points on the same structures for 1099 steps of smaller fragments without spin. Its barriers differed from our DFT code's by a mean 0.004 eV (0.6% of their mean size), and by at most 0.03."], "outcome": "The top is a saddle that was converged on DFT's forces, with a negative curvature along its mode. DFT relaxations from its two sides gave the structures before and after it. Those could stop at 0.05 eV/Å, so either may be a shelf and no true minimum.", "top_above_the_reactants_eV": {"rev-vdW-DF2": 1.54, "r²SCAN+rVV10": 1.51, "optB88-vdW": 1.66, "RPBE": 1.7, "range": "0.19 eV, 12% of their mean size (0.15 eV without RPBE)"}, "reaction_energy_eV": {"rev-vdW-DF2": 0.37, "r²SCAN+rVV10": 0.29, "optB88-vdW": 0.46, "RPBE": 0.48, "range": "0.19 eV, 48% of their mean size (0.17 eV without RPBE)", "signs": "agree"}, "rates": {"about": "By transition-state theory, at kT/h over the highest in free energy of the top and the two sides, with no tunnelling, diffusion or count of equivalent paths. Where two fragments meet, a constant is per site, and is to be multiplied by both coverages. The adsorbate's atoms vibrate harmonically on a rigid slab, with imaginary modes and those under 50 cm⁻¹ raised to that, which understates the entropy of what is loosely bound.", "°C": [200, 300, 400], "forward": {"rev-vdW-DF2_zero_point_change_to_the_top_eV": -0.09, "rev-vdW-DF2_prefactor_over_the_top_at_300_°C_per_s": "1.5e+12", "log10_rate_constant_per_s": {"rev-vdW-DF2": [-3.4, -0.6, 1.3], "r²SCAN+rVV10": [-3.0, -0.3, 1.6], "optB88-vdW": [-4.6, -1.6, 0.5], "RPBE": [-5.1, -2.0, 0.1], "range": [2.1, 1.7, 1.5], "range_without_RPBE": [1.6, 1.3, 1.1]}}, "backward": {"rev-vdW-DF2_zero_point_change_to_the_top_eV": 0.02, "rev-vdW-DF2_prefactor_over_the_top_at_300_°C_per_s": "1.3e+12", "log10_rate_constant_per_s": {"rev-vdW-DF2": [-0.7, 1.6, 3.1], "r²SCAN+rVV10": [-1.1, 1.2, 2.8], "optB88-vdW": [-0.9, 1.3, 2.9], "RPBE": [-1.2, 1.1, 2.8], "range": [0.5, 0.5, 0.3], "range_without_RPBE": [0.4, 0.4, 0.3]}}}, "in_rev-vdW-DF2": {"apart": {"C2H5*": "C to 1 Ir", "CH2*": "C to 1 Al and 2 Ir; H to 1 Al", "CH3*": "C to 1 Ir"}, "along_the_path": {"before": {"eV_against_the_top_on_the_structures_mesh": -1.66, "parting_C1–C4_Å": 1.53, "bonded": "C to 1 Ir"}, "top": {"eV_against_the_top_on_the_structures_mesh": 0.0, "parting_C1–C4_Å": 1.93, "bonded": "C to 1 Al and 2 Ir; C to 1 Ir"}, "after": {"eV_against_the_top_on_the_structures_mesh": -0.99, "parting_C1–C4_Å": 2.79, "bonded": "C to 1 Al and 2 Ir; H to 1 Al; C to 1 Al and 1 Ir"}}, "at_the_top": {"bonds_to_the_slab_Å": {"C1–Ir(s)": [2.15, 2.34], "C1–Al(s)": [2.28], "C4–Ir(s)": [2.37]}, "own_bonds_Å": {"C1–H2": 1.09, "C1–H3": 1.11, "C1–C4": 1.93, "C4–H5": 1.1, "C4–H6": 1.1, "C4–H7": 1.09}, "bader_charge_e": -0.39, "bader_charges_e": {"C1": -0.45, "H2": 0.08, "H3": -0.01, "C4": -0.13, "H5": 0.06, "H6": 0.04, "H7": 0.03}, "work_function_eV": {"clean": 5.22, "with_it": 4.58}, "d_band_centre_of_the_bonded_atoms_when_clean_eV": -1.69, "largest_move_of_a_slab_atom_Å": 0.24, "wavenumbers_cm-1": "544i 99 155 200 250 316 462 642 768 862 964 1059 1212 1373 1388 1414 2827 2868 2989 3011 3076", "structure_Å": "C1 0.00 0.00 1.49; H2 0.13 -0.86 2.15; H3 -0.83 0.58 1.93; C4 1.44 0.96 2.33; H5 2.20 1.72 2.05; H6 0.73 1.49 2.97; H7 1.93 0.13 2.85; Al(s) -1.38 0.85 -0.12; Ir(s) -0.36 -1.61 -0.17; Ir(s) 1.33 0.74 -0.03"}}, "run_times": ["a search for a fragment's poses with the learned potential PET-MAD (71 atoms): 124 s on 16 vCPUs (AMD EPYC).", "a search for a step's saddles with the learned potential PET-MAD (71 atoms): 583 s on 16 vCPUs (Intel Xeon).", "rev-vdW-DF2 search for a saddle and its ends in our DFT code, with the learned potential PET-MAD choosing the steps (71 atoms): 371 s on 16 vCPUs (AMD EPYC).", "rev-vdW-DF2 relaxation of a slab in our DFT code (64 atoms): 18 s on 16 vCPUs (AMD EPYC).", "rev-vdW-DF2 single point on a slab in our DFT code, with a search for lower electronic states, 3 runs (64 to 71 atoms): 18 to 193 s each on 16 vCPUs (AMD EPYC).", "r²SCAN+rVV10 single point on a slab in our DFT code, with a search for lower electronic states, 2 runs (64 to 71 atoms): 67 to 73 s each on 16 vCPUs (AMD EPYC).", "optB88-vdW single point on a slab in our DFT code, with a search for lower electronic states, 2 runs (64 to 71 atoms): 24 to 32 s each on 16 vCPUs (AMD EPYC).", "RPBE single point on a slab in our DFT code, with a search for lower electronic states, 2 runs (64 to 71 atoms): 18 to 21 s each on 16 vCPUs (AMD EPYC).", "searches for saddles and their ends with a learned potential, and not DFT (71 atoms): 19 s on one shared H100.", "rev-vdW-DF2 force constants of an adsorbate by finite differences in our DFT code, 2 runs (71 atoms): 143 to 232 s each on 16 vCPUs (AMD EPYC)."]}